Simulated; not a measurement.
{"formula": "CaPdAlSi2", "space_group": "I-4m2", "property": "electric field gradients and quadrupole couplings", "method": {"name": "r²SCAN", "program": "our DFT code", "known_error": "In our tests on 74 crystals, 83 quadrupole couplings of various elements lay typically 10% from the measured ones, and within 25% four times in five, though small ones can be far off."}, "notes": ["The gradients are for atoms at rest. Vzz is the tensor's principal value of largest size. A coupling is the size of eQVzz/h, for the isotope's tabulated quadrupole moment Q (Stone, IAEA, INDC(NDS)-0833, 2021).", "The gradient at Pd is what is left of large parts that cancel. In our repeats of gradients over 0.3 × 10²¹ V/m² that passed our other checks, our DFT code's and VASP's sizes differed by over a quarter at 3 of 36 sites of Pd and 12 of 55 of Pt."], "caution": "Some of these results are doubtful; see the notes after them.", "values": {"sites": {"Ca": {"Vzz_1e21_V_per_m2": 0.24, "asymmetry": 0.0, "isotope": "43Ca", "quadrupole_coupling_size_MHz": 0.237, "highest_NQR_line_MHz": 0.051}, "Pd": {"Vzz_1e21_V_per_m2": -3.53, "asymmetry": 0.0, "isotope": "105Pd", "quadrupole_coupling_size_MHz": 56.3, "highest_NQR_line_MHz": 16.9}, "Al": {"Vzz_1e21_V_per_m2": -1.15, "asymmetry": 0.0, "Vzz_axis": "along c", "isotope": "27Al", "quadrupole_coupling_size_MHz": 4.08, "highest_NQR_line_MHz": 1.23}, "Si": {"Vzz_1e21_V_per_m2": 1.24, "asymmetry": 0.42}}}, "structure": {"cell": {"a": 4.085, "c": 10.517}, "sites": [["Ca", "2a", 0, 0, 0], ["Pd", "2c", 0, 0.5, 0.25], ["Al", "2d", 0, 0.5, 0.75], ["Si", "4e", 0, 0, 0.3882]], "relaxed_in": "r²SCAN", "starting_structure": "a calculated one from the Alexandria database"}, "ground_state": {"method": "r²SCAN", "program": "our DFT code", "energy_above_hull_meV_per_atom": 0, "magnetic_order": "none"}, "notes_on_the_results": {"notes": ["By Löwdin's projections, Al's p orbital along the axis of Vzz holds 0.77 electrons, and the two across it 0.72 each on average. These counts move charge from anions to cations, so they compare only between sites with like neighbours, and to about 0.03 electron. In our tests an imbalance of under 0.2 electron followed the gradient poorly.", "At Ca, Pd and Si, a coarser mesh of k-points may change the gradient by up to a quarter, or by 0.04 × 10²¹ V/m² where it is small."]}, "run_times": {"this_property": ["Our DFT code, r²SCAN single point with electric field gradients, 2 runs (5 atoms): 23 s (2,048 k-points) and 27 s (4,608 k-points) on 4 vCPUs (AMD EPYC).", "Our DFT code, r²SCAN single point (5 atoms, 972 k-points): 10 s on 4 vCPUs (AMD EPYC).", "Together these used 4.0 vCPU-minutes."]}}